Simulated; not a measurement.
{"formula": "CsReCl2F6", "space_group": "P2_1/c", "property": "relaxed structure and formation energy", "method": {"name": "r²SCAN", "program": "dft", "known_error": "On oxides and halides in our tests, it missed measured formation enthalpies by 0.07 eV per atom and volumes by 1% on average. Its competing phases and elements may have used any of our builds. Put on one zero, their energies agreed within 0.13 meV per atom in nine of ten, but about one magnetic run in fifty ended in another state."}, "notes": ["The values with spin–orbit coupling rest on a further run, with no atom moved and the spins started along c. All the others leave it out.", "The hull is built from a list of measured and predicted phases of these elements, in the same method. Most of those were relaxed by a learned potential and then loosely by DFT, which in a few left the potential's cell as it was.", "In our tests the cohesive energies of 22 transition metals missed by 0.4 eV per atom on average, and a compound carries its elements' errors in proportion.", "A label such as F1 counts that element's sites, in the structure's order.", "The formation energy is relative to bcc Cs, hcp Re, Cl₂ molecules and F₂ molecules.", "Our list of phases has no other structure of this formula, so none was compared.", "The magnetic orders were compared without spin–orbit coupling, which is strong on Re, and can change which is lowest.", "r²SCAN can choose the wrong magnetic order, or give one to a crystal that really has none."], "caution": "Some of these results are doubtful; see the notes after them.", "values": {"formation_energy_eV_per_atom": -2.103, "energy_above_hull_meV_per_atom": 51, "cohesive_energy_eV_per_atom": 3.71, "band_gap_eV": 0.53, "gap_is_direct": true, "least_direct_gap_eV": 0.53, "density_g_per_cm3": 3.97, "volume_Å3_per_atom": 21.07, "magnetic_order": "ferromagnetic", "kind_of_order_is_decided_in_this_method": false, "net_moment_μB_per_formula_unit": 2.0, "formation_energy_with_spin_orbit_eV_per_atom": -2.102, "band_gap_with_spin_orbit_eV": 0.54, "dimensions_of_bonding": 3, "is_polar": false, "nearest_neighbours_Å": {"Re–F": 1.88, "Cl–Cl": 2.0, "Cs–F": 3.05}, "neighbours": {"Cs": "10 F at 3.05 to 3.76 Å and 4 Cl (2 at 3.50 and 2 at 3.65 Å) [2 more Cl at 3.97 Å]", "Re": "6 F (4 at 1.88 and 2 at 1.93 Å) [ReF₆ octahedron, angles 86 to 94°]", "Cl": "1 Cl at 2.00 Å and 2 Cs at 3.50 and 3.65 Å", "F1": "1 Re at 1.93 Å and 2 Cs at 3.40 and 3.54 Å", "F2": "1 Re at 1.88 Å and 2 Cs at 3.47 and 3.76 Å", "F3": "1 Re at 1.88 Å and 1 Cs at 3.05 Å"}, "lowest_mixture_of_other_formulas": [{"formula": "CsReF7", "space_group": "Pbca", "share_of_atoms": 0.771, "formation_energy_eV_per_atom": -2.589, "structure_is_by_analogy": true}, {"formula": "Cl2", "space_group": "Cmce", "share_of_atoms": 0.114, "formation_energy_eV_per_atom": -0.108, "structure_is_from": "the Materials Project"}, {"formula": "CsReCl6", "space_group": "C2/c", "share_of_atoms": 0.114, "formation_energy_eV_per_atom": -1.255, "structure_is_from": "OQMD"}], "energy_above_that_mixture_meV_per_atom": 51}, "structure": {"cell": {"a": 7.946, "b": 6.863, "c": 9.168, "beta": 122.56}, "sites": [["Cs", "2a", 0, 0, 0], ["Re", "2d", 0.5, 0, 0.5], ["Cl", "4e", 0.1086, 0.0113, 0.6248], ["F", "4e", 0.2834, 0.1854, 0.4068], ["F", "4e", 0.318, 0.703, 0.9496], ["F", "4e", 0.4454, 0.5198, 0.7742]], "relaxed_in": "r²SCAN", "before_relaxation": {"source": "a calculated one from the Alexandria database", "space_group": "P2_1/c", "cell": {"a": 8.032, "b": 6.835, "c": 11.109, "beta": 127.27}, "sites": [["Cs", "2a", 0, 0, 0], ["Re", "2d", 0.5, 0, 0.5], ["Cl", "4e", 0.1128, 0.0023, 0.6118], ["F", "4e", 0.288, 0.196, 0.4291], ["F", "4e", 0.3037, 0.7038, 0.9503], ["F", "4e", 0.4188, 0.5188, 0.7976]]}}, "notes_on_the_results": {"notes": ["DFT reaches this structure both by itself and after a learned potential has taken the relaxation's first steps. No distortion of lower symmetry was looked for, except any that an order of spins or orbitals brings, so the crystal may be unstable against one.", "The lowest orders that were compared lie within 1 meV per magnetic atom of each other, so in this method the crystal would order only below about 10 K, if at all, unless other pairs of spins couple more strongly.", "The crystal's relaxation moved far from the starting structure.", "The magnetic order is undecided, since the lowest states are too close to rank with confidence.", "The band gap is direct, at the zone-boundary point k = (0.5, 0, 0). Both edges of the gap belong to the majority spin. Here k is in the reciprocal axes of the conventional cell.", "Without a U, the gap in r²SCAN of a compound with moments on an open d shell can be several times too narrow."]}, "run_times": {"relaxation_and_ground_state": ["The learned potential PET-MAD, first guess at the structure, which DFT may not use (20 atoms): 21 s on 4 vCPUs (AMD EPYC).", "r²SCAN single point, 4 runs (20 atoms): from 11 s (30 k-points, light settings) to 45 s (24 k-points, spin-polarised) on 4 vCPUs (Intel Xeon), summing to 1.9 min.", "r²SCAN single point, 16 runs (spin-polarised): from 9 s (20 atoms, 36 k-points, light settings) to 42 s (20 atoms, 128 k-points) on 16 vCPUs (Intel Xeon), summing to 6.2 min.", "r²SCAN relaxation, 9 runs (20 atoms, spin-polarised): from 12 s (24 k-points, 2 steps) to 4.3 min (100 k-points, 22 steps) on 16 vCPUs, summing to 13 min.", "r²SCAN single point with band energies, 3 runs (20 atoms, spin-polarised): from 16 s (30 k-points, bands at 15 k-points) to 58 s (90 k-points, bands at 34 k-points) on 16 vCPUs (Intel Xeon), summing to 1.7 min.", "r²SCAN+SOC single point with band energies (20 atoms, 30 k-points, bands at 15 k-points): 40 s on 16 vCPUs (Intel Xeon).", "Together these used 5.8 vCPU-hours."]}}